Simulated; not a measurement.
{"property": "core-level binding energies and their shifts (XPS)", "surface": "Pt(111), with a quarter layer of O in fcc hollows (2×2)", "species": "What this step leaves on the surface.", "step": "Dissociative adsorption, on Pt(111), with a quarter layer of O in fcc hollows (2×2): RuCp₂ dissociates at a C–H bond of a ring", "equation": "RuCp₂ → C₁₀H₉Ru* + H*", "notation": "A star marks what is bound to the surface. Cp is cyclopentadienyl.", "molecules": ["RuCp₂, bis(cyclopentadienyl)ruthenium"], "structure_from": "r²SCAN+rVV10 in our DFT code relaxed it, after a search with a learned potential. In that functional the step's energy is -1.65 eV, where a negative one is downhill. That doesn't show that the step occurs, and the product may have lower forms.", "series": ["Core levels after a step on several surfaces: RuCp₂ dissociates at a C–H bond of a ring, changing the surface"], "slab": "The slab was cut from the bulk crystal, with 4 atomic layers. The lowest 2 are held at the bulk's places. Here its cell has 64 Pt, 4 O, Ru, 10 C and 10 H in all, on 1.07 nm², which makes 0.94 of the added species per nm².", "definition": "A binding energy is the energy that takes one electron out of that atom's core shell, with the other electrons relaxed and the nuclei held, as in the main line of an X-ray photoelectron spectrum (XPS). It counts from the Fermi level. For a shift from a gas, the clean face's work function is added. A shift is this line less the other, so that a positive one is a higher binding energy. Its initial-state part is the change in the depth of the shell's Kohn–Sham level without a hole, and its final-state part is the rest, which is negative where the hole is better screened. Satellites, multiplets and vibrations are left out.", "method": "Plane-wave PAW DFT in VASP 6.6.1, in r²SCAN, RPBE and PBEsol, all on that one structure, with a cutoff of 450 eV, real-space projectors, Gaussian smearing of 0.15 eV, a Γ-centred 3×3 mesh, and the Coulomb kernel cut off across the vacuum. The PAW files are Pt, O, Ru, C and H. Each energy is the difference of two self-consistent total energies, with and without the hole (ΔSCF). The hole is spherical and has no spin, and the rest of the core is frozen. The runs have no spin. The electron goes to the Fermi level. Our own classical correction, for a charge and its mirror image with the calculated dipole, takes out the repulsion of the hole's periodic images. Charges are Bader's, from critic2, and count the hole's own. They're only a rough guide to a shift, since a hole makes its atom's basin swell, and the border between two atoms of one element moves easily. So a species' gain of Bader electrons overstates what the hole draws from the slab, most of all where its atom is bonded to the surface. A bond here is a distance within about 0.4 Å of the sum of two covalent radii.", "scale": "The calculation gives only differences, so each functional is made to match one measured line of each element, which no shift depends on: Ru 3d5/2 at 280 eV from the Fermi level in ruthenium (as given by the X-Ray Data Booklet); C 1s at 290.84 eV in CH4 gas (as given by Wang and Chong, 2025); Pt 4f7/2 at 71.07 eV from the Fermi level in platinum (as given by NIST Technical Note 1289); O 1s at 539.9 eV in H2O gas (as given by Ozaki et al., 2016).", "known_errors": "Our lab check was on faces of metals, clean and with atoms or small molecules. r²SCAN missed 19 measured shifts of the substrate's own top atoms by 0.07 eV on average, or 20% of their mean size (RPBE by 0.06 eV and PBEsol by 0.06 eV), and by 0.1 at most, and had the right sign in 15 of the 15 of 0.2 eV or more. It missed 34 binding energies by 0.20 eV on average, or 0.05% (RPBE by 0.26 eV and PBEsol by 0.27 eV), and by 0.7 at most. In a change of those from one species or surface to another it missed by 0.29 eV, or 23% of the changes' mean size. That met our own marks. It had no case like this one, with such a species on this sort of substrate, so these values' errors may be larger. A transition metal's own line in a compound is less sure: r²SCAN missed 6 measured shifts of Ti, Cr, Fe and Co between gases by 0.45 eV on average, or 18% (HSE06 by 0.30 eV). The scale of Ru is set in a metallic crystal, and carries over to other materials less well. On such scales r²SCAN's binding energies of gases were off from measurements by -0.1 to +0.1 eV for Sn, -1.2 to -0.3 eV for Ti, -1.1 to -0.3 eV for Cr, +0.3 to +0.4 eV for Fe and +0.2 to +0.9 eV for Co (at most 0.3%), and no other element was tested. A distance between such a line and another element's has that error too, and shifts between like compounds should be surer. On the molecules by which we chose the PAW files, r²SCAN's shifts differed on average from those of all-electron PySCF, whose whole core relaxes, by 0.34 eV for Ru (5%; 3 molecules; 0.07 eV in the final-state part alone), 0.05 eV for C (1%; 10 molecules; 0.03 eV in the final-state part alone), 0.03 eV for Pt (2%; 3 molecules; 0.05 eV in the final-state part alone) and 0.03 eV for O (2%; 8 molecules; 0.05 eV in the final-state part alone). In tests on Al, Cu or Ru, a line moved by 0.02 eV on average and 0.07 at most with the holes twice as far apart, at the same coverage (6 holes, in PBEsol); by 0.01 eV on average and 0.02 at most with a finer k-mesh (6 holes, in PBEsol); by 0.04 eV on average and 0.14 at most with a cutoff of 600 eV and exact projectors (6 holes, in r²SCAN). At the top of a tall species the holes' distance moved one by 0.11 eV. No thicker slab of a metal was tested. No shift of a surface species from a free molecule was checked against measurements, and such a one also has the error of the face's vacuum level. The lines are for this coverage, and include the field of the species in the other cells. In three PBEsol tests outside metals, a quarter of the coverage moved a line by 0.14 to 0.37 eV, or 14 to 27% of the species' change to the vacuum level. A line also depends on its structure: bonds 0.02 Å shorter moved one molecule's Hf 4f by 0.22 eV.", "doubts_on_the_structure": ["The program warned of the electronic state or energy of the lowest product (unconfirmed nonmagnetic state)."], "substrate": {"about": "Its own lines are of a hole in a supercell of 64 atoms of the bulk crystal, at the slab's calculated lattice. The scales' crystals have lattices of their own, so even a pure metal's line can differ a little from the one that sets its scale.", "binding_energy_eV": {"Pt 4f7/2": {"r²SCAN": 71.06, "RPBE": 71.06, "PBEsol": 71.06}}, "clean_face's_work_function_eV": {"r²SCAN": 5.87, "RPBE": 5.56, "PBEsol": 5.85}, "work_function_with_the_species_in_r²SCAN_eV": 3.59}, "lines": [{"line": "Ru 3d5/2", "atom": "Ru1", "which_is": "Ru in C10H9Ru, bonded to 10 C, and to Pt of the surface", "atoms_like_it_with_itself": 1, "bond_lengths_ang": {"C": "2.15 to 2.33", "surface Pt": [2.94]}, "height_over_the_clean_face's_outermost_heavy_atom_ang": 2.1, "binding_energy_eV": {"r²SCAN": 280.52, "RPBE": 280.5, "PBEsol": 280.45}, "shifts": [{"from": "free RuCp2's Ru bonded to 10 C", "eV": {"r²SCAN": 0.62, "RPBE": 0.4, "PBEsol": 0.58}, "initial-state_part_in_r²SCAN_eV": 3.32, "final-state_part_in_r²SCAN_eV": -2.7}], "in_r²SCAN": {"bader_charge_without_and_with_the_hole_e": [0.66, 0.38], "species'_gain_of_bader_electrons_with_the_hole": 0.84, "correction_for_the_hole's_images_already_included_eV": -0.01}}, {"line": "C 1s", "atom": "C2", "which_is": "C in C10H9Ru, bonded to 2 C and Ru, and to Pt of the surface", "atoms_like_it_with_itself": 1, "bond_lengths_ang": {"C": [1.44, 1.44], "Ru": [2.33], "surface Pt": [1.95]}, "height_over_the_clean_face's_outermost_heavy_atom_ang": 0.9, "binding_energy_eV": {"r²SCAN": 284.29, "RPBE": 284.32, "PBEsol": 284.49}, "shifts": [{"from": "free RuCp2's C bonded to H, 2 C and Ru", "eV": {"r²SCAN": 0.07, "RPBE": -0.13, "PBEsol": 0.12}, "initial-state_part_in_r²SCAN_eV": 2.95, "final-state_part_in_r²SCAN_eV": -2.88}], "in_r²SCAN": {"bader_charge_without_and_with_the_hole_e": [-0.11, -1.01], "species'_gain_of_bader_electrons_with_the_hole": 0.98, "correction_for_the_hole's_images_already_included_eV": -0.01}}, {"line": "C 1s", "atom": "C3", "which_is": "C in C10H9Ru, bonded to H, 2 C and Ru", "atoms_like_it_with_itself": 9, "bond_lengths_ang": {"H": [1.08], "C": [1.41, 1.43], "Ru": [2.22]}, "height_over_the_clean_face's_outermost_heavy_atom_ang": 3.1, "binding_energy_eV": {"r²SCAN": 284.88, "RPBE": 284.89, "PBEsol": 284.95}, "shifts": [{"from": "free RuCp2's C bonded to H, 2 C and Ru", "eV": {"r²SCAN": 0.66, "RPBE": 0.44, "PBEsol": 0.58}, "initial-state_part_in_r²SCAN_eV": 2.59, "final-state_part_in_r²SCAN_eV": -1.93}], "in_r²SCAN": {"bader_charge_without_and_with_the_hole_e": [-0.06, -1.24], "species'_gain_of_bader_electrons_with_the_hole": 0.7, "range_of_the_like_atoms'_initial-state_shifts_from_this_one_eV": [-0.49, 0.26], "correction_for_the_hole's_images_already_included_eV": -0.06}}, {"line": "Pt 4f7/2", "atom": "Pt4", "which_is": "surface Pt bonded to 9 Pt, and to Ru of the species", "atoms_like_it_with_itself": 1, "bond_lengths_ang": {"Pt": "2.71 to 3.04", "species Ru": [2.94]}, "height_over_the_clean_face's_outermost_heavy_atom_ang": -0.8, "binding_energy_eV": {"r²SCAN": 70.83, "RPBE": 70.81, "PBEsol": 70.82}, "shifts": [{"from": "the substrate's own line", "eV": {"r²SCAN": -0.23, "RPBE": -0.25, "PBEsol": -0.25}, "initial-state_part_in_r²SCAN_eV": -0.3, "final-state_part_in_r²SCAN_eV": 0.07}], "in_r²SCAN": {"bader_charge_without_and_with_the_hole_e": [-0.03, 0.02], "correction_for_the_hole's_images_already_included_eV": 0.0}}, {"line": "O 1s", "atom": "O5", "which_is": "surface O bonded to H and 2 Pt", "atoms_like_it_with_itself": 1, "bond_lengths_ang": {"H": [0.97], "Pt": [2.14, 2.23]}, "height_over_the_clean_face's_outermost_heavy_atom_ang": 0.5, "binding_energy_eV": {"r²SCAN": 530.11, "RPBE": 530.18, "PBEsol": 530.28}, "in_r²SCAN": {"bader_charge_without_and_with_the_hole_e": [-1.01, -0.77], "correction_for_the_hole's_images_already_included_eV": 0.0}}, {"line": "Pt 4f7/2", "atom": "Pt6", "which_is": "surface Pt bonded to 9 Pt, and to C of the species", "atoms_like_it_with_itself": 1, "bond_lengths_ang": {"Pt": "2.75 to 2.91", "species C": [1.95]}, "height_over_the_clean_face's_outermost_heavy_atom_ang": -1.0, "binding_energy_eV": {"r²SCAN": 71.78, "RPBE": 71.68, "PBEsol": 71.64}, "shifts": [{"from": "the substrate's own line", "eV": {"r²SCAN": 0.72, "RPBE": 0.62, "PBEsol": 0.58}, "initial-state_part_in_r²SCAN_eV": 0.26, "final-state_part_in_r²SCAN_eV": 0.46}], "in_r²SCAN": {"bader_charge_without_and_with_the_hole_e": [0.09, 0.11], "correction_for_the_hole's_images_already_included_eV": 0.0}}], "agreement_of_the_functionals": {"shifts_whose_sign_they_agree_on": 4, "shifts_whose_sign_they_disagree_on": 1, "their_mean_span": "0.17 eV, or 37% of the shifts' mean size"}, "clean_face's_top_atoms'_binding_energies_in_r²SCAN_eV": ["O bonded to 3 Pt, 0.0 Å deep: 530.16", "Pt bonded to O and 9 Pt, 1.1 Å deep: 71.41", "Pt bonded to 9 Pt, 1.3 Å deep: 70.64", "Pt bonded to 12 Pt, 3.5 Å deep: 70.99"], "structure": {"about": "In Å, with z along the outward normal. The atoms with lines are numbered, and the rest of the species and the slab's nearest atoms follow.", "cell_ang": [[11.102, 0.0, 0.0], [-5.551, 9.615, 0.0], [0.0, 0.0, 23.0]], "atoms": ["Ru1 0.00 0.00 0.00", "C2 -0.91 1.81 -1.15", "C3 1.79 -0.83 1.01", "Pt4 0.39 -0.28 -2.90", "O5 -3.21 -1.48 -1.59", "Pt6 -0.99 2.10 -3.08", "C 0.14 2.20 -0.24", "C -0.25 1.85 1.07", "C -1.51 1.18 1.01", "C -1.90 1.12 -0.36", "H 1.04 2.73 -0.52", "H 0.32 2.05 1.97", "H -2.06 0.77 1.84", "H -2.82 0.69 -0.72", "C 0.34 -2.24 -0.10", "C -0.27 -1.89 1.12", "C 0.62 -1.00 1.81", "C 1.62 -1.58 -0.17", "H -0.06 -2.92 -0.85", "H -1.24 -2.22 1.47", "H 0.44 -0.55 2.77", "H 2.66 -0.23 1.25", "H 2.34 -1.68 -0.96", "H -2.43 -1.90 -1.20", "O 1.84 3.78 -2.06", "Pt -3.72 -2.70 -3.27", "Pt -2.29 -0.32 -3.25", "O -1.01 8.56 -2.07", "Pt 1.80 -2.65 -3.32", "Pt -0.91 -2.64 -3.31", "Pt 3.08 -0.21 -3.21", "Pt 1.80 2.10 -3.24", "Pt -3.78 2.07 -3.23", "Pt -2.32 4.56 -3.18", "Pt 0.36 4.56 -3.18", "Pt -1.03 0.54 -5.44", "Pt -5.17 -0.21 -3.31", "Pt 0.36 2.94 -5.52", "Pt -2.36 2.93 -5.51", "Pt 1.75 0.56 -5.41", "Pt 0.40 -1.79 -5.54", "Pt 0.37 -5.02 -3.21", "Pt -1.00 6.89 -3.19", "O -3.76 3.73 -2.05"]}, "run_times": ["the ground state of a slab in VASP, in PBEsol and then RPBE and then r²SCAN (89 atoms): 1,815 s on 16 vCPUs (AMD EPYC).", "a core hole of a slab in VASP, in PBEsol and then RPBE and then r²SCAN, 6 runs (89 atoms): 1,443 to 4,090 s each on 16 vCPUs (AMD EPYC, Intel Xeon)."]}